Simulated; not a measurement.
{"formula": "MnCrF5", "space_group": "C2/c", "property": "magnetic ground state among collinear orders", "method": {"name": "r²SCAN+U (U = 1.7 eV on Mn and 1 eV on Cr)", "program": "dft", "known_error": "On oxides and halides with a U in our tests, it told rightly whether a magnet has a net moment or is an antiferromagnet in 158 of 184, missed measured ordered moments by 0.3 μB on average, and gave an order to 10 of 11 that really have none."}, "notes": ["The moments are spins alone, and a site's is that within a sphere whose radius is about 0.4 of its atom's shortest bond.", "A label such as F2 counts that element's sites, in the structure's order.", "In our tests on five chlorides and bromides, the gap in r²SCAN with a U was up to 1.5 eV too narrow. We have tested no fluoride, whose gap may be several eV too narrow."], "caution": "Some of these results are doubtful; see the notes after them.", "values": {"magnetic_order": "ferromagnetic", "kind_of_order_is_decided_in_this_method": false, "net_moment_μB_per_formula_unit": 8.0, "magnetisation_T": 1.03, "site_moments_μB": {"Mn": 4.18, "Cr": 2.43, "F2": 0.04, "F3": 0.05}, "list_of_orders": [{"order": "spins opposed in half of the Cr–Mn pairs at 3.45 Å, all of the Cr–Cr pairs at 3.69 Å, all of the Mn–Mn pairs at 3.72 Å, half of the Cr–Mn pairs at 3.85 Å, none at 3.90 Å and half of the Mn–Mn pairs at 5.08 Å", "energy_meV_per_magnetic_atom": -0.1}, {"order": "parallel spins", "energy_meV_per_magnetic_atom": 0}, {"order": "spins opposed in half of the Cr–Mn pairs at 3.45 Å, none of the Cr–Cr pairs at 3.69 Å, none of the Mn–Mn pairs at 3.72 Å, half of the Cr–Mn pairs at 3.85 Å, none at 3.90 Å and half of the Mn–Mn pairs at 5.08 Å", "energy_meV_per_magnetic_atom": 1.4}, {"order": "Cr opposed to Mn (spins opposed in all of the Cr–Mn pairs at 3.45 Å, none of the Cr–Cr pairs at 3.69 Å, none of the Mn–Mn pairs at 3.72 Å, all of the Cr–Mn pairs at 3.85 Å, all at 3.90 Å and none of the Mn–Mn pairs at 5.08 Å)", "energy_meV_per_magnetic_atom": 7.6}]}, "structure": {"cell": {"a": 8.626, "b": 6.29, "c": 7.381, "beta": 115.37}, "sites": [["Mn", "4e", 0, 0.4634, 0.25], ["Cr", "4a", 0, 0, 0], ["F", "4e", 0, 0.0904, 0.25], ["F", "8f", 0.0196, 0.2989, 0.9674], ["F", "8f", 0.2406, 0.0343, 0.628]], "relaxed_in": "r²SCAN+U (U = 1.7 eV on Mn and 1 eV on Cr)", "starting_structure": "a measured one from the Crystallography Open Database"}, "ground_state": {"method": "r²SCAN+U", "program": "dft", "energy_above_hull_meV_per_atom": 15}, "notes_on_the_results": {"notes": ["By their coarse meshes of k-points, the list's energies can be several meV off.", "The magnetic order is undecided, since the lowest states are too close to rank with confidence. One of them has opposed spins and no net moment, and the values are for another. The pairs that F bridges at over 140° are Cr–F–Cr at 3.69 Å (146°); and Cr–F–Mn at 3.85 Å (143°) and 3.90 Å (173°).", "This is the lowest state found from 12 collinear starts. The list's distances and energies, per Mn or Cr atom, are from rougher runs with fewer k-points, on the structure relaxed from parallel spins. With the full k-points, and relaxed only where that promised a gain, the best other state lies within 0.1 meV per Mn or Cr atom of it. The gap depends on the order: in r²SCAN+U and on the same k-points, another state, with opposed spins and no net moment, has a gap that is 0.48 eV wider. In the rougher runs, an opposed order at +1.9 meV per Mn or Cr atom has a gap in r²SCAN+U that is 0.60 eV wider than parallel spins'. The list leaves out further states, from +1.7 up."]}}